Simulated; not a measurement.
{"formula": "MnHfF6", "space_group": "Fm-3m", "property": "band gap and magnetic moments under pressure", "method": {"name": "r²SCAN+U (U = 1.7 eV on Mn), from cells of slightly less and more volume with the shape and atoms relaxed, at 0 K", "program": "dft", "known_error": "In our tests of r²SCAN on nine mostly stiff crystals without moments, the gap's dE/d ln V was on average 1.0 eV from the measured one and its dE/dP 7 meV per GPa, though a soft crystal's error per GPa can be many times that, and those tests say nothing of a magnet's slopes."}, "notes": ["The slopes leave out spin–orbit coupling, which can change them.", "The remaining notes are on the crystal's structure and ground state.", "In our tests on five chlorides and bromides, the gap in r²SCAN with a U was up to 1.5 eV too narrow. We have tested no fluoride, whose gap may be several eV too narrow.", "r²SCAN+U can choose the wrong magnetic order, or give one to a crystal that really has none."], "caution": "Some of these results are doubtful; see the notes after them.", "structure": {"cell": {"a": 8.224}, "sites": [["Mn", "4a", 0, 0, 0], ["Hf", "4b", 0.5, 0.5, 0.5], ["F", "24e", 0.2567, 0, 0]], "relaxed_in": "r²SCAN+U (U = 1.7 eV on Mn)", "starting_structure": "a calculated one from the Materials Project"}, "values": {"gap_slope_with_pressure_meV_per_GPa": -93.1, "gap_slope_with_log_volume_eV": 7.28, "least_direct_gap_slope_with_log_volume_eV": 7.1, "log_moment_slope_with_log_volume": 0.02, "hydrostatic_bulk_modulus_GPa": 78.2}, "ground_state": {"method": "r²SCAN+U", "program": "dft", "energy_above_hull_meV_per_atom": 0, "band_gap_eV": 5.16, "band_gap_with_spin_orbit_eV": 5.15, "magnetic_order": "antiferromagnetic"}, "notes_on_the_results": {"notes": ["With 2% less and more volume (steps of 0.02 in ln V), and the shape and atoms relaxed, in the same magnetic order, the pressure changes by +1.64 and −1.49 GPa, which is a bulk modulus of 78.2 GPa.", "The r²SCAN+U gap changes by −149 meV when squeezed and by +142 meV when stretched, so dE/d ln V is 7.28 eV and dE/dP is −93.1 meV per GPa.", "The least direct gap changes by −145 meV when squeezed and by +139 meV when stretched, so its dE/d ln V is 7.10 eV and its dE/dP is −90.9 meV per GPa.", "The integral of the spin density's size, which is 0.62 μB per atom, changes by −0.04% when squeezed and by +0.03% when stretched, so d ln m/d ln V is 0.02.", "Its elastic constants didn't settle whether the structure is mechanically stable, and these results are for it with its symmetry kept."]}, "run_times": {"this_property": ["r²SCAN+U relaxation in a fixed cell, 5 runs (16 atoms, 196 k-points, spin-polarised): from 13 s (2 steps) to 25 s (3 steps) on 16 vCPUs, summing to 84 s.", "r²SCAN+U single point with band energies, 3 runs (16 atoms, 196 k-points, bands at 21 k-points, spin-polarised): 10 to 13 s each on 16 vCPUs (AMD EPYC), summing to 34 s.", "Together these used 31 vCPU-minutes."]}}